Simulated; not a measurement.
{"formula": "Ca6InSi2", "space_group": "Immm", "property": "plasma frequency and Fermi velocity", "method": {"name": "r²SCAN", "program": "The DFT code and BoltzTraP2 26.3.1", "known_error": "In our tests on 28 metals, its plasma frequencies missed the measured ones by 13% in the median and were mostly too high, most of all in the magnets Fe and FeSn, at 1.7 and 2.6 times the measured."}, "notes": ["BoltzTraP2 interpolated the bands from 1245 irreducible k-points. The sums over the Fermi surface are at 300 K, without spin–orbit coupling. The plasma frequency is Drude's, unscreened. All electrons are taken to have one mean free path λ, which isn't calculated. Correlations that make electrons heavier are left out.", "These are the figures of the magnetic order that is given, and can change much with that order."], "caution": "The crystal's structure or ground state is in some doubt; see the notes after the results.", "structure": {"cell": {"a": 9.985, "b": 9.899, "c": 10.849}, "sites": [["Ca", "8l", 0, 0.3132, 0.332], ["Ca", "8m", 0.1979, 0, 0.2465], ["Ca", "8n", 0.1823, 0.2803, 0], ["In", "2a", 0, 0, 0], ["In", "2c", 0.5, 0.5, 0], ["Si", "4e", 0.3355, 0, 0], ["Si", "4j", 0.5, 0, 0.3882]], "relaxed_in": "r²SCAN", "starting_structure": "a calculated one from the Alexandria database"}, "values": {"plasma_frequency_eV": 2.03, "rms_fermi_velocity_1e5_m_per_s": 3.13, "resistivity_times_mean_free_path_1e-16_ohm_m2": 54.4, "lowest_plasma_frequency_eV": 0.94, "highest_plasma_frequency_eV": 3.18, "resistivity_times_mean_free_path_along_best_axis_1e-16_ohm_m2": 33.0, "resistivity_times_mean_free_path_along_worst_axis_1e-16_ohm_m2": 98.9, "spin_polarisation_of_current_percent": -23}, "ground_state": {"method": "r²SCAN", "program": "dft", "energy_above_hull_meV_per_atom": 51, "magnetic_order": "ferromagnetic", "kind_of_order_is_decided_in_this_method": false}, "notes_on_the_results": {"notes": ["The plasma frequency is 3.18 eV along a, 1.20 along c and 0.94 along b, with a root mean square of 2.03.", "The resistivity times λ is 33.0 × 10⁻¹⁶ Ω m² along a, 68.1 along c and 98.9 along b, with a harmonic mean of 54.4.", "The mean plasma frequency is 1.26 eV for the majority spin and 1.60 eV for the minority spin, which add in squares. In these sums the two spins have 0.44 and 0.04 states per eV and atom, with root-mean-square velocities of 2.03 and 8.14 × 10⁵ m/s. With one relaxation time, the current's spin polarisation is 23%, in favour of the minority spin.", "The remaining notes are on the crystal's structure and ground state.", "The magnetic order is undecided, since a rougher run with opposed spins, which are slight within the atomic spheres, ended near or below parallel spins and wasn't followed up. DFT often gives a metal weak moments that the real one lacks, so this one's may not be real."]}, "run_times": {"this_property": ["r²SCAN single point with band energies, 10 runs (18 atoms, 192 k-points, spin-polarised): from 26 s (bands at 38 k-points) to 2.7 min (bands at 320 k-points) on 16 vCPUs (AMD EPYC), summing to 17 min.", "BoltzTraP2, band interpolation and Boltzmann transport, 5 runs (18 atoms): from 6 s (13 bands, 38 irreducible k-points) to 24 s (15 bands, 1,245 irreducible k-points) on 4 vCPUs (Intel Xeon), summing to 62 s.", "Together these used 4.5 vCPU-hours."]}}